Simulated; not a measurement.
{"formula": "RbDyS2", "space_group": "R-3m", "property": "point defect", "of": {"defect": "Dy vacancy"}, "method": {"name": "r²SCAN+rVV10 supercell at one k-point, searched from several starting structures in PBEsol, corrected for its size, and set against HSE06's band edges", "program": "VASP 6.6.1, with our DFT code for the band edges and the permittivity, and pydefect 0.10.1 for the correction", "known_error": "This sort of defect wasn't checked systematically, but donors' levels deeper than 0.1 eV were 0.4 eV from measured ones on average, and anion vacancies' 0.6 eV, and localised holes were up to 0.8 eV too deep; formation energies were 0.5 eV off for Schottky and Frenkel pairs, nearly all in halides, and a like calculation of neutral oxygen vacancies was 0.8 eV off."}, "notes": ["Charges from +3 to −3 were calculated, in a supercell of 48 atoms whose images lie 11.3 Å apart. There, at one mean-value k-point, away from Γ, VASP relaxed 45 defect structures with PBEsol, and then, with r²SCAN+rVV10, the best at each charge that the defect held. A relaxation stops, often at its first step in the second functional, once it is predicted to gain under 4 meV more in the first or 8 meV in the second, and that gain is counted. One that runs out of steps may have up to 50 meV left. The size correction (after Kumagai and Oba) uses a static permittivity of 7.3 to 13.0 by axis.", "At a charge of −1 or above, the vacancy's holes can bond the anions around it in many ways. So further starting structures brought those anions together, or moved one towards the empty site. The most promising new structures, if any, were also relaxed in r²SCAN+rVV10, and count where it finds them clearly lower. A still lower one isn't ruled out.", "The remaining notes are on the crystal's structure and ground state.", "Dy is calculated as trivalent, with its 4f electrons held in the core, so their moment and levels are left out. Its PAW file is pslibrary's, regenerated with an added f projector that was set by agreement with VASP.", "The gap in r²SCAN+rVV10 is usually too narrow, but the 4f levels that are left out, above all Pr's and Tb's, can really lie inside a wide gap, and make the real one narrower still."], "caution": "Some of these results are doubtful; see the notes after them.", "values": {"host_band_gap_eV": 3.19, "stable_charges": [3, 1, -2, -3], "further_charges_may_be_stable": true, "transition_levels": [{"charges": "+3/+1", "above_valence_band_eV": 0.39, "below_conduction_band_eV": 2.8}, {"charges": "+1/-2", "above_valence_band_eV": null, "below_conduction_band_eV": null}, {"charges": "-2/-3", "above_valence_band_eV": 1.6, "below_conduction_band_eV": 1.6, "kind": "hole localised at the defect"}], "formation_energy_with_fermi_level_at_valence_band_top_eV": {"+3": 1.79, "+2": 2.22, "+1": 2.58, "0": 4.02, "-1": 4.94, "-2": 6.0, "-3": 7.6}, "formation_energy_with_fermi_level_in_mid_gap_eV": 2.81, "growth_for_these_energies": {"favours_the_defect": "most", "chemical_potentials_from_elements_at_0_K_eV": {"Dy": -6.21}, "in_equilibrium_with": ["solid Rb₂S₅ from the Materials Project", "solid Rb₂S₃ from the Materials Project"]}, "opposite_growth": {"chemical_potentials_from_elements_at_0_K_eV": {"Dy": -0.6}, "in_equilibrium_with": ["elemental Rb", "solid DyS from the Materials Project"], "adds_to_formation_energy_eV": 5.61}, "unpaired_electrons_outside_4f_shells": {"+3": 0, "+1": 0, "-2": 1, "-3": 0}, "capture_of_a_carrier": {"charge_before": -2, "captures": "electron", "zero_phonon_line_eV": 1.6, "relaxation_energy_eV": 0.55, "mean_phonon_energy_meV": 22, "huang_rhys_factor": 25.5, "classical_barrier_to_nonradiative_capture_eV": 0.49, "emission_peak_if_radiative_eV": 1.04, "emission_width_at_300_K_eV": 0.41}}, "structure": {"cell": {"a": 4.036, "c": 22.828}, "sites": [["Rb", "3a", 0, 0, 0], ["Dy", "3b", 0, 0, 0.5], ["S", "6c", 0, 0, 0.2312]], "relaxed_in": "r²SCAN+rVV10", "starting_structure": "a measured one from the Crystallography Open Database"}, "ground_state": {"method": "r²SCAN+rVV10", "program": "our DFT code", "energy_above_hull_meV_per_atom": 0, "magnetic_order_without_4f_moments": "none"}, "notes_on_the_results": {"notes": ["Aligned by the mean electrostatic potential, HSE06's valence-band top lies 0.36 eV below r²SCAN+rVV10's, and its conduction-band bottom 0.23 eV above r²SCAN+rVV10's, whose gap is 2.61 eV with the supercell's settings. The 4f electrons of Dy are held in the core, so any band edge, level or trapping that they would bring is left out. Unless it is said below, a deep level stays put while those edges move, so its depth changes by that edge's shift.", "The level (+3/+1) takes more than one electron at once, but there the charge +2 lies 0.03 eV higher, so near that a negative U isn't shown. The level (+1/−2) isn't settled, since if the localised hole comes out too deep, it comes out too near the valence band. The crossing (+1/−3) doesn't depend on that, and lies 1.26 eV above the valence-band top. At the level (−2/−3) the hole is localised on a single S (one with 2 Dy and 3 Rb neighbours). Its energy is taken from the orbital that it empties, in the distorted cell with that orbital filled, since r²SCAN would spread it out, and moves with the valence-band top from r²SCAN to HSE06.", "At a charge of −3, its 6 nearest S (at first 2.76 Å away) move about 0.2 Å outwards. At a charge of +1, one S atom nearby moves 2.2 Å, into the empty site, and then has 2 S at 2.12 Å. At a charge of +3, one S atom nearby moves 3.0 Å, into the empty site, and then has 3 S at 2.10 to 2.25 Å. At a charge of −2 the defect has the localised hole. 66% of its orbital is on one S. The S's 2 bonds to Dy, of 2.67 Å, lengthen by 0.13 Å, and its 3 bonds to Rb, of 3.18 to 3.26 Å, lengthen by between 0.06 and 0.10 Å.", "At a charge of −1 it or the atoms near it can rearrange, but the best such structure that was found misses being stable by 0.08 eV where it comes nearest: its 6 nearest S (at first 2.76 Å away) move by up to 0.3 Å outwards and 0.7 Å inwards, and two S have formed a bond of 2.12 Å.", "At a charge of −2 the defect can capture an electron from the conduction-band bottom, which frees 1.60 eV. The atoms then move, by 3.3 amu^½ Å in mass-weighted distance, and give 0.55 eV to phonons, so the emission peaks at 1.04 eV. Of that relaxation, 0.23 eV is the correction for the cell's size, mostly for the ions' polarisation beyond it. The motion and its forces are only those within the cell. By the forces that set off that motion, the phonons' mean energy is 22 meV, and so the Huang–Rhys factor is 26. That makes the band 0.26 eV wide at half its height in the cold, and 0.41 eV at 300 K. The two states' parabolas cross 0.49 eV up, which is the classical barrier to capture without light. Any error in HSE06's gap passes into these energies. Stiff modes rule the phonons' mean energy, so the Huang–Rhys factor is a lower bound. In our tests in GaN, this method's emission peaks were 0.15 to 0.9 eV too low.", "With the Fermi level at the conduction-band bottom, Rb on Dy's site and a distant vacancy of Rb together cost 0.8 eV less, so there this vacancy may turn into such a pair.", "These numbers aren't settled, and are only for information. Counted from the valence-band top, the runs put the level (+1/−2) at 1.14 eV.", "With the Fermi level less than 0.66 eV below the conduction-band bottom its energy is below zero, so it would form until it had pushed the Fermi level back.", "The size correction reaches 1.9 eV, so the energy at a charge of −3 is less sure. At a charge of +3 it has in effect become S on Dy's site beside a vacancy of S. No barrier to that change was calculated, so a plain vacancy may persist, with other levels. Only the nearest neighbours are listed, so longer bonds may be left out. HSE06 often makes so wide a gap too narrow, by a few tenths of an eV or, in the widest, by over 2 eV, so levels may lie further from one edge or both than is given, and one just inside the true gap may be missed. The edges' error also passes into the formation energies of charged states, and of those with a shallow or localised carrier."]}, "run_times": {"this_property": ["Our DFT code, r²SCAN single point, 2 runs (4 atoms): 5 s (100 k-points) and 6 s (432 k-points) on 4 vCPUs (AMD EPYC).", "Our DFT code, r²SCAN single point with band energies, 3 runs (4 atoms): from 5 s (100 k-points, bands at 8 k-points) to 6 s (196 k-points, bands at 4 k-points) on 4 vCPUs (AMD EPYC), summing to 17 s.", "Our DFT code, HSE06 single point (4 atoms, 100 k-points): 11 s on 16 vCPUs (AMD EPYC).", "Our DFT code, r²SCAN DFPT Γ-point phonons, permittivity and Born charges with their ground state (4 atoms, 100 k-points, 240-point k-mesh for the field's response in a reduced basis, 1,400-point k-mesh for the sum of the electric susceptibility): 2.7 min on 4 vCPUs (AMD EPYC).", "pydefect, finite-size charge corrections, 53 runs: 2 to 4 s each on 4 vCPUs, summing to 1.9 min.", "Its runs, timed or not, include those on the perfect crystal, and any on an element, but not those behind its hull of competing phases."]}}